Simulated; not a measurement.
{"title": "On fluorinated bixbyite In₂O₃(111), with 3.4 F per nm², Zn(CH₃)₂ hands one CH₃ to one In atom, and leaves with one of the surface's halogen atoms", "sort": "barrier of a ligand exchange", "process": "A model of a step in thermal atomic layer etching. Materials and reagents are varied systematically, so this pair needn't be a known or workable etch.", "equation": "F* + Zn(CH₃)₂ → CH₃* + ZnF(CH₃)", "notation": "A star marks what is bound to the surface. Each gas is the one written molecule, though some would condense or form dimers, as those of Al and Ga do strongly.", "surface": "fluorinated bixbyite In₂O₃(111), with 3.4 F per nm². The reacting atom is one of the top In atoms, chosen for its bonds to F. It starts with 3 O and 3 F as neighbours, of which no F is terminal. Only paths that hand the ligand to that atom were searched.", "series": [{"series": "On fluorides and fluorinated surfaces, Zn(CH₃)₂ hands one CH₃ to a metal atom, and leaves with one of the surface's halogen atoms", "what_changes": "the surface", "here": "fluorinated bixbyite In₂O₃(111), with 3.4 F per nm²"}, {"series": "On fluorinated bixbyite In₂O₃(111), with 3.4 F per nm², a reagent hands one CH₃ to one In atom, and leaves with one of the surface's halogen atoms", "what_changes": "the reagent", "here": "Zn(CH₃)₂"}, {"series": "On fluorinated bixbyite In₂O₃(111), with 3.4 F per nm², ZnL₂ hands one L to one In atom, and leaves with one of the surface's halogen atoms", "what_changes": "the ligand L", "here": "CH₃"}], "method": {"slab": "The slab was cut from the bulk crystal, with 3 trilayers, of which the lowest is held. Some of the top layer's O were each exchanged for two F, at places that were sought with the learned potential PET-MAD and ranked in r²SCAN+rVV10. Its back has the same ending, which is held too. For this record DFT relaxed all but the 43 held atoms of the slab's 126 (In₄₈O₆₆F₁₂), in a periodic cell of 14.32 by 14.32 Å at 120° (1.78 nm²) that is 25 Å high.", "dft": "Plane-wave PAW DFT, with a cutoff of 570 eV (around which the plane waves fade out), a 2×2 mesh of k-points shifted from Γ by 0.5 and 0.5 of a step, Gaussian smearing of 0.02 eV and a dipole correction. Each gas is one molecule in a box, at the same cutoff. Structures were converged on r²SCAN+rVV10's own forces, to 0.03 eV/Å unless a doubt says otherwise, by our optimiser, in which a learned potential only chooses the next point. Each energy is then a single point with a search for lower electronic states, magnetic ones included. The values in HSE06-D3(BJ), rev-vdW-DF2, RPBE and ωB97M-V are such single points on r²SCAN+rVV10's structures, and not those methods' own minima or saddles. RPBE has no dispersion term, so can put a state that dispersion binds, as it does a large adsorbed molecule, far too high.", "search": "Paths were searched with the potential PET-MAD (PET-MAD-S 1.6, learned from r²SCAN without spin), with D3(BJ) added. From 24 choices of reacting atoms it relaxed 196 poses with the bonds half made, tried to climb from 36 of them to saddles, and drove the bonds from 20 other starts, and found 17 paths, repeats included. The choices were of these sorts: Zn goes to a bridging F of the same In atom; Zn goes to a bridging F that isn't bonded to that In atom. 3 of the lowest paths were then tried in DFT. The record gives one that runs downhill from the gas if there is one, and otherwise the lowest, preferring those without side reactions. Each saddle has a negative curvature in DFT, and was followed down on both sides. A lower path, or another reaction altogether, may exist. Any barrier between the gas and the path's start wasn't searched for in DFT. Where a path's products lie above its saddle, it was ranked mostly by their energy in the potential. The potential also searched for deeper bound states, from about 30 starts in which the ligand had already passed. By the potential, none was deep enough for its rise to the products to exceed the path's largest.", "zero_point_terms": "They are harmonic, from the vibrations of 18 atoms at and around the reacting bonds, with all the others held.", "warnings": "The optimiser's points go through the program's interface for dynamics, which can warn of a trajectory's energy whenever the search jumps to an unrelated structure. A real change of electronic state at a given structure shows against its single point, and is then listed as a doubt."}, "known_errors": ["This sort missed our check against the temperatures at which chlorosilanes begin to exchange Cl for F on fluoride powders, which tests only an order. Over 14 cases, the path's highest point over the free reagent in r²SCAN+rVV10 put 16 of 22 like pairs (73%) in the measured order, where the mark was 75% and chance gives 50%. No other reagent or sort of surface was tested. Si(CH₃)₄, which doesn't react, lay above SiCl₄ on 5 of the 5 fluorides that have both values, where the mark was 5 of 6. No single step's measured barrier was found.", "A search with twice the effort and another seed led DFT to a highest saddle or a product over 0.1 eV lower in 8 of 28 repeated cases (by up to 1.19 eV), and to another sort of outcome in 3. On bare oxides alone, it found a lower one in 4 of 7. A finer k-mesh changed 14 cases' energies by 0.003 eV on average (0.4% of their mean size), and by at most 0.01.", "Molecules and crystals passed our check of the changes between like cases, against measured or tabulated enthalpies, which include the vibrations that these energies lack. r²SCAN+rVV10's mean errors, with their shares of the enthalpies' mean size, were 0.17 eV (5%) for 19 sublimations of halides, 0.10 eV (9%) for 13 gaseous dimers and adducts, 0.31 eV (33%) for 9 gas reactions that each exchange two to four F for Cl (half of it from InF₃ alone) and 0.33 eV (35%) for 4 reactions that form gaseous acetylacetonates. In the first two groups its values mostly lie above the enthalpies. On r²SCAN+rVV10's structures the four shares were 4, 8, 50 and 52% in HSE06-D3(BJ); 11, 10, 39 and 46% in rev-vdW-DF2; 43, 42, 41 and 53% in RPBE; 4, 5, 35 and 24% in ωB97M-V.", "Energies are electronic ones, extrapolated to no smearing, with no zero-point, thermal or entropy terms and no spin–orbit coupling. They hold for this slab and coverage, and the slab's size wasn't varied for this case."], "doubts": ["Some of these results are doubtful; see the notes after them."], "reacting_bonds": {"site_and_mechanism": "Zn goes to a bridging F of the same In atom", "bonds_to_form": ["C128–In102", "Zn127–F123"], "bonds_to_break": ["Zn127–C128"], "bonds_free_to_break_or_stay": ["F123–In102"]}, "outcome": "One saddle was found on the path. The step's largest rise is from the adsorbed complex to the products apart.", "values": [{"quantity": "barrier", "definition": "The energy of the saddle less that of the adsorbed complex. The path itself starts 0.52 eV above the latter, and no barrier between those two was calculated.", "eV": {"HSE06-D3(BJ)": 1.14, "rev-vdW-DF2": 1.01, "RPBE": 0.94, "ωB97M-V": 1.1}, "zero_point_term_to_add_eV": {"r²SCAN+rVV10": -0.01}}, {"quantity": "saddle's energy from the gas", "definition": "The energy of the saddle less that of the reactants apart. It's negative where the saddle lies below the gas's level.", "eV": {"r²SCAN+rVV10": 0.18, "HSE06-D3(BJ)": 0.21, "rev-vdW-DF2": 0.45, "RPBE": 1.34, "ωB97M-V": 0.23}, "agreement": "The slab's 4 methods with dispersion agree on the sign, and span 0.27 eV, or 150% of r²SCAN+rVV10's value. RPBE, without dispersion, has the same sign as r²SCAN+rVV10.", "zero_point_term_to_add_eV": {"r²SCAN+rVV10": 0.04}}, {"quantity": "reverse barrier", "definition": "The energy of the saddle less that of the path's end.", "eV": {"r²SCAN+rVV10": 0.86, "HSE06-D3(BJ)": 0.92, "rev-vdW-DF2": 0.88, "RPBE": 0.91, "ωB97M-V": 0.87}, "agreement": "The slab's 4 methods with dispersion span 0.06 eV, or 7% of r²SCAN+rVV10's value.", "zero_point_term_to_add_eV": {"r²SCAN+rVV10": -0.03}}, {"quantity": "largest rise", "definition": "Each method's own largest rise from one state to a later one, between the reactants and the products, among the states that it calculated. In r²SCAN+rVV10 it's from the adsorbed complex to the products apart.", "eV": {"HSE06-D3(BJ)": 1.71, "rev-vdW-DF2": 1.32, "RPBE": 1.34, "ωB97M-V": 1.74}, "zero_point_term_to_add_eV": {"r²SCAN+rVV10": -0.04}}, {"quantity": "adsorption energy", "definition": "The energy of the adsorbed complex less that of the reactants apart. It's negative where the gas binds. That state is a chemically bound adduct, with Zn127–F124 formed. Only places near the reacting sites were searched.", "eV": {"HSE06-D3(BJ)": -0.93, "rev-vdW-DF2": -0.56, "RPBE": 0.39, "ωB97M-V": -0.87}, "zero_point_term_to_add_eV": {"r²SCAN+rVV10": 0.04}}, {"quantity": "reaction energy", "definition": "The energy of the products apart less that of the reactants apart. It's negative where the step releases energy. The surface after was relaxed from this path's end, and may not be in its lowest form.", "eV": {"r²SCAN+rVV10": 0.91, "HSE06-D3(BJ)": 0.78, "rev-vdW-DF2": 0.76, "RPBE": 0.91, "ωB97M-V": 0.87}, "agreement": "The slab's 4 methods with dispersion agree on the sign, and span 0.15 eV, or 16% of r²SCAN+rVV10's value. RPBE, without dispersion, has the same sign as r²SCAN+rVV10.", "zero_point_term_to_add_eV": {"r²SCAN+rVV10": 0.01}}, {"quantity": "reaction energy before anything leaves", "definition": "The energy of the path's end less that of the reactants apart.", "eV": {"r²SCAN+rVV10": -0.68, "HSE06-D3(BJ)": -0.71, "rev-vdW-DF2": -0.44, "RPBE": 0.43, "ωB97M-V": -0.63}, "agreement": "The slab's 4 methods with dispersion agree on the sign, and span 0.27 eV, or 40% of r²SCAN+rVV10's value. RPBE, without dispersion, has the opposite sign to r²SCAN+rVV10.", "zero_point_term_to_add_eV": {"r²SCAN+rVV10": 0.06}}, {"quantity": "desorption energy of what leaves", "definition": "The energy of the products apart less that of the path's end. It includes the surface's relaxation afterwards, and no barrier to it was searched for.", "eV": {"r²SCAN+rVV10": 1.58, "HSE06-D3(BJ)": 1.49, "rev-vdW-DF2": 1.2, "RPBE": 0.48, "ωB97M-V": 1.5}, "agreement": "The slab's 4 methods with dispersion agree on the sign, and span 0.38 eV, or 24% of r²SCAN+rVV10's value. RPBE, without dispersion, has the same sign as r²SCAN+rVV10.", "zero_point_term_to_add_eV": {"r²SCAN+rVV10": -0.06}}], "rate_constants": {"about": "log₁₀ of rates in s⁻¹ over one saddle at one site, by harmonic transition-state theory. Each takes its method's energies, and r²SCAN+rVV10's quantum vibrations of the atoms that the zero-point terms cover, with those under 50 cm⁻¹ raised to that. The spread is that of the methods with dispersion. It isn't the whole error, since tunnelling, other paths, anharmonic motion and the other atoms' entropy are left out. None is given where a barrier is too low for the theory, or from a molecule that the method binds by under 3kT. They haven't been checked against measurements, and aren't rates of growth or etching.", "tables": [{"of": "From the gas over the saddle. It's for a free site and an ideal gas at 1 Torr, and holds while adsorbed molecules mostly desorb again. None is given where they would mostly fill the site. The products lie above this saddle, so the whole step can be far slower.", "rates": [{"celsius": 150, "log10_per_second": {"r²SCAN+rVV10": -2.0, "HSE06-D3(BJ)": -2.3, "rev-vdW-DF2": -5.2, "RPBE": -15.7, "ωB97M-V": -2.6}, "spread_in_decades": 3.2}, {"celsius": 250, "log10_per_second": {"r²SCAN+rVV10": -1.4, "HSE06-D3(BJ)": -1.7, "rev-vdW-DF2": -4.0, "RPBE": -12.5, "ωB97M-V": -1.9}, "spread_in_decades": 2.6}, {"celsius": 350, "log10_per_second": {"r²SCAN+rVV10": -1.0, "HSE06-D3(BJ)": -1.2, "rev-vdW-DF2": -3.1, "RPBE": -10.3, "ωB97M-V": -1.4}, "spread_in_decades": 2.1}]}, {"of": "From the adsorbed complex over the saddle. The molecule can desorb instead, so this doesn't rank gases by how readily they react. The products lie above this saddle, so the whole step can be far slower.", "rates": [{"celsius": 150, "log10_per_second": {"r²SCAN+rVV10": -0.8, "HSE06-D3(BJ)": -0.9, "rev-vdW-DF2": 0.7, "RPBE": null, "ωB97M-V": -0.4}, "spread_in_decades": 1.6}, {"celsius": 250, "log10_per_second": {"r²SCAN+rVV10": 1.8, "HSE06-D3(BJ)": 1.7, "rev-vdW-DF2": 3.0, "RPBE": null, "ωB97M-V": 2.1}, "spread_in_decades": 1.3}, {"celsius": 350, "log10_per_second": {"r²SCAN+rVV10": 3.5, "HSE06-D3(BJ)": 3.5, "rev-vdW-DF2": 4.5, "RPBE": null, "ωB97M-V": 3.8}, "spread_in_decades": 1.0}]}, {"of": "Backwards from the path's end over the saddle. The molecule can desorb instead, so this doesn't rank gases by how readily they react.", "rates": [{"celsius": 150, "log10_per_second": {"r²SCAN+rVV10": 2.1, "HSE06-D3(BJ)": 1.3, "rev-vdW-DF2": 1.8, "RPBE": 1.4, "ωB97M-V": 2.0}, "spread_in_decades": 0.8}, {"celsius": 250, "log10_per_second": {"r²SCAN+rVV10": 4.0, "HSE06-D3(BJ)": 3.4, "rev-vdW-DF2": 3.7, "RPBE": 3.5, "ωB97M-V": 3.9}, "spread_in_decades": 0.6}, {"celsius": 350, "log10_per_second": {"r²SCAN+rVV10": 5.3, "HSE06-D3(BJ)": 4.8, "rev-vdW-DF2": 5.1, "RPBE": 4.8, "ωB97M-V": 5.2}, "spread_in_decades": 0.5}]}]}, "states": {"about": "All of these are r²SCAN+rVV10's, unless a key names another method. An atom's number is its place in the cell, and a bonded neighbour is any atom within about 1.3 times the sum of the covalent radii, which at a saddle can be a mere contact. Energies count from the surface before the step, with any arriving gas far away. An imaginary wavenumber is from DFT's curvature along a direction that the optimiser's model gave, so its size is a lower limit. Stiff vibrations are the harmonic ones above 1300 cm⁻¹, of the atoms around the reacting bonds alone. A slab's gap and edges are those of the whole thin slab at its k-points, surface states and underside included, so they aren't the material's own. Those points omit Γ, so they can overstate even the slab's gap, and serve only to compare states. Where a molecule has no bound empty level, its LUMO is a state of its box. The dipole is the whole cell's, and is positive where its positive end is on top.", "in_order": [{"state": "the surface before the step", "is": "a minimum", "lengths_Å": {"F123–In102": 2.22}, "bonded_neighbours_Å": {"In102": "O85 2.11, O86 2.11, O84 2.11, F122 2.22, F123 2.22, F121 2.22", "F123": "In102 2.22, In110 2.29, In99 2.45"}, "bader_charges_e": {"In102": 2.03, "F123": -0.78}, "gap_eV": {"r²SCAN+rVV10": 1.99, "HSE06-D3(BJ)": 2.96}, "band_edges_from_the_vacuum_eV": {"r²SCAN+rVV10": {"highest_filled": -7.25, "lowest_empty": -5.26}, "HSE06-D3(BJ)": {"highest_filled": -7.94, "lowest_empty": -4.98}}, "dipole_e_Å": 0.04}, {"state": "the arriving gas", "is": "a molecule of ZnC₂H₆", "lengths_Å": {"Zn127–C128": 1.91}, "bonded_neighbours_Å": {"Zn127": "C132 1.91, C128 1.91", "C128": "H131 1.09, H129 1.09, H130 1.09, Zn127 1.91"}, "bader_charges_e": {"Zn127": 0.8, "C128": -0.37}, "homo_lumo_gap_eV": {"r²SCAN+rVV10": 5.91, "HSE06-D3(BJ)": 6.18}}, {"state": "the adsorbed complex", "is": "a minimum off the path, the lowest that was found with the gas whole, which may lie at another site", "lengths_Å": {"Zn127–C128": 2.04, "Zn127–In98": 2.87, "Zn127–F124": 2.16}, "bonded_neighbours_Å": {"In98": "O93 2.12, O114 2.14, O94 2.23, O74 2.26, O91 2.28, C128 2.53", "F124": "In110 2.08, Zn127 2.16", "Zn127": "C132 1.93, C128 2.04, F124 2.16", "C128": "H130 1.09, H131 1.10, H129 1.10, Zn127 2.04, In98 2.53"}, "bader_charges_e": {"In98": 1.88, "F124": -0.79, "C128": -0.46, "sum over the atoms from the gas": 0.13}, "gap_eV": {"r²SCAN+rVV10": 1.39, "HSE06-D3(BJ)": 2.15}, "dipole_e_Å": 0.09, "other_bonds_since_the_reactants": "In98–C128 and F124–Zn127 formed, and In103–F124 parted"}, {"state": "the path's start", "is": "a minimum", "energy_eV": -0.43, "lengths_Å": {"C128–In102": 4.03, "Zn127–F123": 2.54, "Zn127–C128": 1.92, "F123–In102": 2.21}}, {"state": "the saddle", "is": "a saddle", "energy_eV": 0.18, "lengths_Å": {"C128–In102": 2.3, "Zn127–F123": 2.0, "Zn127–C128": 2.15, "F123–In102": 2.71}, "angles_deg": {"Zn127–C128–In102": 93, "F123–In102–C128": 70, "C128–Zn127–F123": 89, "In102–F123–Zn127": 85}, "imaginary_wavenumber_per_cm": 43, "bonded_neighbours_Å": {"In102": "O86 2.12, O85 2.14, O84 2.15, C128 2.30, F122 2.48, F121 2.54", "F123": "Zn127 2.00, In110 2.30, In99 2.34", "Zn127": "C132 1.91, C128 2.15, F123 2.00", "C128": "H129 1.09, H130 1.09, H131 1.11, Zn127 2.15, In102 2.30"}, "bader_charges_e": {"In102": 1.82, "F123": -0.81, "Zn127": 1.0, "C128": -0.48}, "gap_eV": {"r²SCAN+rVV10": 2.02, "HSE06-D3(BJ)": 2.98}, "dipole_e_Å": 0.48}, {"state": "the path's end", "is": "a minimum", "energy_eV": -0.68, "lengths_Å": {"C128–In102": 2.16, "Zn127–F123": 2.05, "Zn127–C128": 4.32, "F123–In102": 3.41}, "bonded_neighbours_Å": {"In102": "O86 2.12, O85 2.19, O84 2.21, C128 2.16, F121 2.50, F122 2.57", "F123": "Zn127 2.05, In99 2.11", "Zn127": "C132 1.93, F123 2.05, O119 2.07, O114 2.27", "C128": "H131 1.08, H129 1.09, H130 1.09, In102 2.16"}, "bader_charges_e": {"In102": 1.66, "F123": -0.78, "Zn127": 1.06, "C128": -0.31}, "gap_eV": {"r²SCAN+rVV10": 1.56, "HSE06-D3(BJ)": 2.33}, "dipole_e_Å": -0.01, "other_bonds_since_the_reactants": "O114–Zn127 and O119–Zn127 formed, and In110–F123 parted"}, {"state": "the surface after the step", "is": "a minimum", "lengths_Å": {"C128–In102": 2.2}, "stiff_vibrations_per_cm": [1418, 1464, 2972, 3042, 3092], "bonded_neighbours_Å": {"In102": "O86 2.12, O85 2.18, O84 2.18, C128 2.20, F121 2.39, F122 2.40", "C128": "H129 1.09, H131 1.10, H130 1.10, In102 2.20"}, "bader_charges_e": {"In102": 1.79, "C128": -0.42}, "gap_eV": {"r²SCAN+rVV10": 2.03, "HSE06-D3(BJ)": 2.99}, "band_edges_from_the_vacuum_eV": {"r²SCAN+rVV10": {"highest_filled": -7.13, "lowest_empty": -5.1}, "HSE06-D3(BJ)": {"highest_filled": -7.82, "lowest_empty": -4.83}}, "dipole_e_Å": 0.17}, {"state": "the leaving gas", "is": "a molecule of ZnCH₃F", "lengths_Å": {"Zn127–F123": 1.73}, "stiff_vibrations_per_cm": [1452, 1453, 3039, 3125, 3125], "bonded_neighbours_Å": {"F123": "Zn127 1.73", "Zn127": "F123 1.73, C132 1.89"}, "bader_charges_e": {"F123": -0.72, "Zn127": 1.01}, "homo_lumo_gap_eV": {"r²SCAN+rVV10": 6.91, "HSE06-D3(BJ)": 7.41}}]}, "structures": {"about": "Positions in Å of the reacting groups and the atoms that hold them, with the vacuum along +z. The minima and saddles are r²SCAN+rVV10's. The slab is periodic in its plane, so two bonded atoms may be printed a cell apart.", "the path's start": "O84 15.99 0.96 12.30; O85 14.33 -1.93 12.30; O86 12.65 0.96 12.29; In99 17.83 -0.05 13.10; In102 14.31 0.00 13.16; In110 15.90 -3.12 13.44; O114 19.72 -0.76 13.71; O119 17.98 1.84 14.02; F121 14.37 1.90 14.31; F122 12.65 -0.90 14.31; F123 15.89 -0.99 14.34; Zn127 16.31 -0.79 16.83; C128 14.53 -0.17 17.18; H129 14.31 0.75 16.62; H130 13.79 -0.92 16.87; H131 14.36 0.04 18.24; C132 18.10 -1.44 16.60; H133 18.10 -2.37 16.03; H134 18.74 -0.72 16.09; H135 18.57 -1.66 17.57", "the saddle": "O84 15.94 0.92 12.42; O85 14.36 -1.85 12.45; O86 12.70 0.93 12.42; In99 17.86 -0.05 13.05; In102 14.31 0.02 13.48; In110 15.93 -3.15 13.41; O114 19.70 -0.79 13.75; O119 17.96 1.84 14.03; F121 14.35 2.39 14.39; F122 12.31 -1.17 14.36; F123 16.47 -1.21 14.54; Zn127 16.34 0.16 15.99; C128 14.20 0.11 15.77; H129 13.19 0.50 15.67; H130 14.11 -0.85 16.27; H131 14.57 0.89 16.48; C132 17.77 0.60 17.18; H133 18.71 0.28 16.73; H134 17.80 1.68 17.33; H135 17.65 0.12 18.15", "the path's end": "O84 15.98 1.00 12.38; O85 14.38 -1.89 12.39; O86 12.73 0.92 12.40; In99 17.80 -0.05 12.97; In102 14.33 0.02 13.47; In110 15.90 -3.17 13.40; O114 19.73 -0.68 13.76; O119 18.13 1.81 14.10; F121 14.36 2.33 14.41; F122 12.24 -1.18 14.39; F123 17.33 -0.71 14.92; Zn127 18.88 0.48 15.51; C128 14.65 -0.34 15.57; H129 13.72 -0.03 16.04; H130 14.82 -1.40 15.78; H131 15.48 0.25 15.93; C132 19.89 0.62 17.15; H133 20.95 0.52 16.94; H134 19.72 1.58 17.63; H135 19.59 -0.18 17.84"}, "notes_on_the_results": {"doubts": ["The path's start lies 0.52 eV above the adsorbed complex. No path up to it was converged, so a higher saddle may lie there.", "In the adsorbed complex, from which the barrier counts, the gas is bonded to In98 and F124 and not to the reacting site. In r²SCAN+rVV10 0.52 eV of that value is its move from there to the path's start."]}, "run_times": ["search for a molecule's low forms with the learned potential OrbMol-v2, 2 runs (6 to 9 atoms): 13 to 14 s each on 8 vCPUs (AMD EPYC, Intel Xeon).", "search for the step's paths with the learned potential PET-MAD and D3(BJ) (135 atoms): 8,743 s on 16 vCPUs (AMD EPYC).", "r²SCAN+rVV10 relaxation, with the learned potential PET-MAD choosing the steps, 9 runs (126 to 135 atoms): 103 to 905 s each on 16 vCPUs (AMD EPYC, AMD EPYC 9755, Intel Xeon 6975P-C).", "r²SCAN+rVV10 single point, with a search for lower electronic states, 12 runs (126 to 135 atoms): 194 to 536 s each on 16 vCPUs (AMD EPYC, Intel Xeon, Intel Xeon 6975P-C).", "r²SCAN+rVV10 relaxation of a molecule in the DFT code, with the learned potential PET-MAD choosing the steps, 3 runs (6 to 9 atoms): 24 to 36 s each on 8 vCPUs (AMD EPYC, AMD EPYC 9755).", "r²SCAN+rVV10 single point of a molecule in the DFT code, with a search for lower electronic states, 5 runs (6 to 9 atoms): 26 to 43 s each on 8 vCPUs (AMD EPYC, AMD EPYC 9755).", "r²SCAN+rVV10 search for saddles and their ends in the DFT code, with the learned potential PET-MAD choosing the steps (135 atoms): 2,650 s on 16 vCPUs (AMD EPYC).", "rev-vdW-DF2 single point of a molecule in the DFT code, with a search for lower electronic states, 4 runs (6 to 9 atoms): 16 to 29 s each on 8 vCPUs (AMD EPYC).", "RPBE single point of a molecule in the DFT code, with a search for lower electronic states, 4 runs (6 to 9 atoms): 11 to 16 s each on 8 vCPUs (AMD EPYC).", "HSE06-D3(BJ) single point of a molecule in the DFT code, with a search for lower electronic states, 4 runs (6 to 9 atoms): 21 to 40 s each on 8 vCPUs (AMD EPYC).", "ωB97M-V single point of a molecule in the DFT code, with a search for lower electronic states, 2 runs (6 to 9 atoms): 53 to 161 s each on 8 vCPUs (AMD EPYC, Intel Xeon).", "rev-vdW-DF2 single point, with a search for lower electronic states, 3 runs (126 to 129 atoms): 131 to 174 s each on 16 vCPUs (AMD EPYC).", "RPBE single point, with a search for lower electronic states, 3 runs (126 to 129 atoms): 143 to 242 s each on 16 vCPUs (AMD EPYC).", "HSE06-D3(BJ) single point, with a search for lower electronic states, 3 runs (126 to 129 atoms): 31 to 39 s each on one H200.", "ωB97M-V single point, with a search for lower electronic states, 3 runs (126 to 129 atoms): 95 to 111 s each on one H200.", "rev-vdW-DF2 single points on 4 structures in the DFT code, with a search for lower electronic states (135 atoms): 1,333 s on 16 vCPUs (Intel Xeon 6975P-C).", "RPBE single points on 4 structures in the DFT code, with a search for lower electronic states (135 atoms): 623 s on 16 vCPUs (AMD EPYC).", "HSE06-D3(BJ) single points on 4 structures in the DFT code, with a search for lower electronic states (135 atoms): 159 s on one H100.", "ωB97M-V single points on 4 structures in the DFT code, with a search for lower electronic states (135 atoms): 471 s on one H100.", "r²SCAN+rVV10 force constants by finite differences in the DFT code, 5 runs (126 to 135 atoms): 1,805 to 6,763 s each on 16 vCPUs (AMD EPYC, Intel Xeon, Intel Xeon 6975P-C).", "r²SCAN+rVV10 force constants by finite differences in the DFT code, 2 runs (6 to 9 atoms): 113 to 254 s each on 8 vCPUs (AMD EPYC, Intel Xeon).", "search for bound states with the learned potential PET-MAD and D3(BJ) (135 atoms): 231 s on 16 vCPUs (Intel Xeon).", "search for low forms with the learned potential PET-MAD and D3(BJ) (129 atoms): 1,470 s on 16 vCPUs (AMD EPYC).", "r²SCAN+rVV10 relaxation of a molecule in the DFT code, with the learned potential OrbMol-v2 choosing the steps, 2 runs (6 to 9 atoms): 19 to 20 s each on 16 vCPUs (AMD EPYC).", "a run of the DFT code that needed more memory, 2 runs (6 to 9 atoms): 49 to 50 s each on 8 vCPUs (AMD EPYC).", "ωB97M-V single point of a molecule in the DFT code, with a search for lower electronic states, 2 runs (6 to 9 atoms): 17 to 18 s each on one H200."]}